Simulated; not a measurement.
{"formula": "AlN", "space_group": "P6_3mc", "property": "the elastic constants, and the bulk, shear and Young's moduli", "method": {"name": "small strains, starting from the crystal as relaxed in revPBE+D3", "program": "our DFT code", "run_in": "revPBE+D3", "as_run": ["Our DFT code strained the relaxed crystal, in revPBE+D3."], "in_general": "The cell is strained slightly along each independent direction, its atoms are relaxed, and the elastic constants are read from the stresses, in the ground state's own method and magnetic order. The moduli are Hill's means for a dense polycrystal at 0 K. They say how a perfect crystal gives at first, and nothing of when it yields or breaks. Our DFT code, VASP or ABINIT gives the forces and stresses, and our own scripts fit the constants to them. Outside our DFT code they also relax the atoms, and they correct VASP's stress for its cutoff."}, "notes": ["Our DFT code strained the relaxed crystal, in revPBE+D3."], "values": {"bulk_modulus_in_GPa": 203, "shear_modulus_in_GPa": 120, "Young's_modulus_in_GPa": 301}, "structure": {"cell": {"a": 3.102, "c": 4.964}, "sites": [["Al", "2b", "1/3", "2/3", 0], ["N", "2b", "1/3", "2/3", 0.382]], "relaxed_in": "revPBE+D3", "starting_structure": "a measured one from the Crystallography Open Database"}, "notes_on_the_results": {"notes": ["Elastic constants in GPa (atoms relaxed under strains of about 1%, x along a and y in the plane of a and b): C₁₁ = 383, C₁₂ = 140, C₁₃ = 108, C₃₃ = 355, C₄₄ = 112.", "A polycrystal, by Hill's mean: bulk modulus 203 GPa, shear modulus 120 GPa, Young's modulus 301 GPa, Poisson's ratio 0.25."]}, "run_times": {"this_calculation": ["Our DFT code, revPBE+D3 relaxation in a fixed cell for the elastic constants, 4 runs (4 atoms, 600 k-points): from 3 s (3 steps) to 31 s (4 steps) on 4 vCPUs (Intel Xeon), summing to 43 s."]}}